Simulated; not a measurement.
{"formula": "BaCu4F12", "space_group": "Im-3m", "property": "optical response and colour of a metal", "method": {"name": "r²SCAN", "program": "dft", "known_error": "In our tests on 21 metals, its reflectance near 633 nm missed the measured one by 4 percentage points in the median, but by 19 to 28 in copper, TiN and AuAl₂, and in an earlier test by 38 in VN."}, "notes": ["The spectrum is that of independent particles, without local fields or spin–orbit coupling. The free electrons' damping isn't calculated, but taken as 0.1 eV. The transitions between bands are smeared by 0.1 eV, and their lifetimes, which would smooth peaks and dips, are left out.", "A reflectance is a flat surface's at normal incidence, and the colour is that of its mirror reflection in daylight. They and ε are means over polarisations. The film is free-standing and has that mean ε, and the sunlight is AM1.5G. The sphere is far smaller than the wavelength, and a value for a range is a mean over photon energy. The dip is the lowest clear local minimum from 390 to 750 nm, and its place is only rough.", "The lowest plasmon is taken as the first energy at which ε₁ rises through zero with an ε₂ under 2, or under 5 if that zero is sharp. The strongest peak of energy loss can lie far higher.", "The remaining notes are on the crystal's structure and ground state.", "Without a U, r²SCAN can turn an insulating oxide or halide with moments into a metal.", "r²SCAN can give a metal moments that are too large, or that the real one lacks, and can choose the wrong order."], "caution": "The crystal's structure or ground state is in some doubt; see the notes after the results.", "structure": {"cell": {"a": 7.769}, "sites": [["Ba", "2a", 0, 0, 0], ["Cu", "8c", 0.25, 0.25, 0.25], ["F", "24h", 0, 0.2459, 0.2459]], "relaxed_in": "r²SCAN", "starting_structure": "a calculated one from the Alexandria database"}, "values": {"unscreened_plasma_energy_of_free_electrons_eV": 2.11, "polarisation_of_plasmon_and_onset": "in the direction in which the crystal conducts best", "lowest_plasmon_eV": 2.77, "interband_onset_eV": null, "width_of_clear_window_above_plasmon_eV": 8.12, "reflectance_percent": {"450 nm": 24, "550 nm": 31, "633 nm": 22, "650 nm": 22}, "permittivity_at_633_nm": {"ε1": 1.7, "ε2": 2.4}, "dip_in_reflectance": {"wavelength_nm": 630, "reflectance_percent": 22}, "interband_ε2": {"0.5 eV": 0.64, "0.75 eV": 0.31, "1 eV": 0.19, "1.25 eV": 1.3, "1.5 eV": 4.7, "2 eV": 2.3, "3 eV": 2.8, "5 eV": 0.14}, "colour_CIELAB": {"L*": 61, "a*": -12, "b*": 5, "C*": 13}, "sunlight_absorbed_by_an_opaque_piece_percent": 64, "daylight_through_a_10_nm_film_percent": 69, "width_of_hyperbolic_range_eV": null, "absorption_of_a_small_sphere_in_water_um2_per_um3": {"400 to 700 nm": 26, "700 to 1350 nm": 21}, "mean_interband_ε2_from_800_to_2500_nm": 1.2}, "ground_state": {"method": "r²SCAN", "program": "dft", "energy_above_hull_meV_per_atom": 50, "magnetic_order": "antiferromagnetic", "kind_of_order_is_decided_in_this_method": false}, "notes_on_the_results": {"notes": ["The free electrons' plasma energy is 2.11 eV (3.6 along a, 0.3 at 45° from c and 0.3 at 45° from b). The plasmon is given for light polarised in the direction in which the crystal conducts best. With the transitions between bands, the lowest plasmon lies at 2.77 eV, where that polarisation's ε₁ rises through zero and ε₂, with the free electrons' part, is 0.55.", "Up to 8 eV, the mean ε₂ of the transitions between bands has local peaks of 6.4 at 1.6 eV, 4.3 at 2.4 eV and 0.72 at 5.8 eV. For light polarised in the direction in which the crystal conducts best, the ε₂ of the transitions between bands is already over 1 at 0.3 eV, the lowest energy that is looked at, so no onset is given. But it falls under 1 higher up. Counting only energies below 5 eV, it stays there longest from 2.27 eV, and that stretch ends at 10.89 eV. It stays under 1 from the plasmon up to 10.89 eV, which is a clear window of 8.12 eV.", "At 633 nm, by axis, ε is −0.98 + 1.8i along a, 3.1 + 2.7i at 45° from b and 3.1 + 2.7i at 45° from c. Depending on the polarisation, the reflectance runs from 15 to 35%, a contrast of 21 points by the unrounded values.", "Between 0.5 and 5 eV, a small sphere of it in water absorbs with its most prominent peak at 1.43 eV, where its cross-section for each volume is 90 μm² per μm³ and ε is −3.5 + 0.59i for the polarisation that absorbs most. The sphere's plasmon needs ε₁ near −3.5 and a small ε₂.", "From 0.3 eV, the lowest energy that is looked at, to 1.53 eV the crystal is hyperbolic: ε₁ is negative for one polarisation and positive for another, and in both larger in size than ε₂. The loss matters least at 1.16 eV, where ε is −7.3 + 0.88i along a and 8.2 + 0.89i at 45° from c. Its upper end is set by the positive ε₁, and just beyond it ε is 8.0 + 8.2i at 45° from b.", "r²SCAN puts the filled d bands of Cu too high, so any transitions from them begin too low, in a true metal by some tenths of an eV. These are the figures of the magnetic order that is given, and can change much with that order. The plasma energy and colour can be far off if the moments are false. Its free electrons move almost only along one direction. Such a metal often opens a gap by a Peierls distortion, which needs a larger cell or less symmetry than the relaxation allows. Its magnetic order, with its orbitals, has less symmetry than the structure, and so adds to any difference between polarisations. Domains, or warmth, would average that part out.", "The order of its spins splits polarisations that the structure makes alike, so its contrast between polarisations and any hyperbolic range may owe something to that order, and aren't given as values.", "The remaining notes are on the crystal's structure and ground state.", "The magnetic order is in doubt, since the runs that ranked the orders may have filled the orbitals differently.", "In its magnetic order, a distortion strains the crystal by up to 2.3%, which is averaged out in the structure that is given."]}, "run_times": {"this_property": ["r²SCAN single point with independent-particle optics (17 atoms, 864 k-points, 164 bands, k·p interpolation between the k-points, spin-polarised): 2.5 min on 16 vCPUs (AMD EPYC)."]}}